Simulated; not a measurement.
{"fragment": "HCHO", "formula": "CH2O", "face": "β-Mo₂N(001)", "about": "Part of a network of reactions for the thermal atomic layer deposition of Mo2N on itself. The slab was cut from the crystal at rev-vdW-DF2's lattice (a = 4.244, c = 7.987 Å), and is 10.3 Å thick, with its lowest 67% of atoms held and Mo and N outermost. In rev-vdW-DF2 it had the lowest surface energy of 12 endings with the film's own formula, of 8 low-index faces that aren't polar, each in its smallest cell. In rev-vdW-DF2's tests of this slab with Cl, CO and an adatom, a finer k-mesh than the energies' moved an energy of adsorption by up to 0.03 eV (1.3%), a wider cell (where the site was the same) by 0.01 eV (0.4%), and more held layers by 0.01 eV (0.6%), where the percentages are of those energies' mean size. In rev-vdW-DF2 3.5% of the bulk crystal's phonon modes are imaginary, down to 125i cm⁻¹, so it may distort, though this slab didn't. By that functional's static energies this ending would take up more N wherever the film is stable, so a lone fragment here binds to a face that would probably be partly covered. Vibrations are taken on a rigid slab, so by the reduced mass the stretch of a bond to one of its N, other than H's, can be a quarter or more too low. The film is taken to be this form of the crystal, though it may grow in another, or be amorphous.", "method": "Plane-wave PAW DFT. rev-vdW-DF2 made the structures and vibrations, from starts that learned potentials proposed, and r²SCAN+rVV10, optB88-vdW and RPBE are single points on those structures. optB88-vdW is close kin to rev-vdW-DF2, so their agreement shows little, and RPBE has no dispersion, so it binds large fragments too weakly. A star marks what is adsorbed. Each fragment is alone in its cell on a clean face, where a film that grows is crowded and rough. Energies are electronic, with no zero-point energy unless they say so. The slab is Mo72N36, with its lowest 72 atoms held, in a cell of 1.08 nm² by 25 Å, with a dipole correction. Its k-mesh is 2×2 shifted for structures and 3×3 shifted for energies, which are extrapolated from a Gaussian smearing of 0.2 eV. Each energy had a search for lower electronic states. rev-vdW-DF2's also tested for a magnet, and the other methods have spin only where it found one. Free molecules and solids were relaxed in rev-vdW-DF2 too, in cells and meshes of their own, and each method has one cutoff for them and the slab. Atoms count as bonded within 1.22 times the sum of their covalent radii plus 0.1 Å, and hollows of different stacking aren't told apart. Wavenumbers are with the slab held still, so by the reduced mass the stretch of a bond to one of its atoms is too low, by up to about half where that atom is much the lighter.", "search": "The learned potential PET-MAD relaxed 40 starts, which were made by docking it at random sites. It then tried 16 changes to the lowest. Another learned potential relaxed 96 more starts. DFT relaxed 2 of the proposed structures.", "known_errors": ["Against 9 binding energies of H, O and small molecules on Ru, Rh and Ir, derived from measurements, the mean absolute error was 0.33 eV (29% of the mean size) in rev-vdW-DF2, 0.49 (43%) in r²SCAN+rVV10, 0.33 (29%) in optB88-vdW and 0.29 (25%) in RPBE. In rev-vdW-DF2, all of them were too strong. RPBE's error is mostly that of NH₃ and two alkanes, which it binds too weakly or not at all. In rev-vdW-DF2, 7 differences between them of over 0.2 eV (0.61 on average) were 25% off, and 100% had the right sign. So rev-vdW-DF2 missed our pass mark (0.2 eV and 25%, with differences under 50% off and 85% right in sign). Trends between faces are barely tested. No measured case had a halogen, a precursor or a large ligand, or was on Mo or a compound.", "A random 75 early fragments were searched again, about three times as hard and from another seed. In rev-vdW-DF2 that found a state over 0.1 eV lower (3% of a mean formation energy) in 6 of them, by at most 0.8 eV. The larger ones among them had had about 50 to 65 starts on PET-MAD, where later ones have 112."], "adsorption_energy_eV": {"reaction": "HCHO(g) → HCHO*", "rev-vdW-DF2": -2.32, "r²SCAN+rVV10": -2.54, "optB88-vdW": -2.27, "RPBE": -1.36, "range": "1.18 eV, 56% of their mean size (0.27 eV without RPBE)", "signs": "agree"}, "formation_energy_eV": {"reaction": "CH4(g) + H2O(g) → HCHO* + 2 H2(g)", "rev-vdW-DF2": 0.02, "r²SCAN+rVV10": 0.07, "optB88-vdW": -0.01, "RPBE": 1.0, "range": "1.01 eV, 367% of their mean size (0.08 eV without RPBE)", "signs": "too near zero to tell"}, "desorption": {"about": "Whole, by detailed balance with an ideal gas, assuming that every collision sticks with no barrier, on 15 sites a nm². It may react sooner. The adsorbate's atoms vibrate harmonically on a rigid slab, with imaginary modes and those under 50 cm⁻¹ raised to that, which understates the entropy of what is loosely bound.", "°C": [200, 300, 400], "rev-vdW-DF2_zero_point_change_on_adsorbing_eV": 0.04, "free_energy_of_adsorption_at_10_Pa_eV": {"rev-vdW-DF2": [-1.03, -0.77, -0.51], "r²SCAN+rVV10": [-1.26, -0.99, -0.73], "optB88-vdW": [-0.99, -0.72, -0.46], "RPBE": [-0.08, 0.19, 0.45]}, "log10_rate_constant_per_s": {"rev-vdW-DF2": [-6.8, -2.6, 0.3], "r²SCAN+rVV10": [-9.2, -4.6, -1.4], "optB88-vdW": [-6.4, -2.2, 0.6], "RPBE": [3.3, 5.8, 7.4], "range": [12.5, 10.4, 8.8], "range_without_RPBE": [2.8, 2.4, 2.0]}}, "in_rev-vdW-DF2": {"bonded": "C to 2 Mo; H to 1 Mo; O to 2 Mo", "bonds_to_the_slab_Å": {"C1–Mo(s)": [2.25, 2.43], "H3–Mo(s)": [2.1], "O4–Mo(s)": [2.15, 2.2]}, "own_bonds_Å": {"C1–H2": 1.11, "C1–H3": 1.16, "C1–O4": 1.41}, "bader_charge_e": -0.93, "bader_charges_e": {"C1": 0.14, "H2": 0.04, "H3": -0.05, "O4": -1.06}, "work_function_eV": {"clean": 4.15, "with_it": 4.12}, "d_band_centre_of_the_bonded_atoms_when_clean_eV": -0.3, "largest_move_of_a_slab_atom_Å": 0.12, "wavenumbers_cm-1": "222 302 327 370 400 454 955 1101 1144 1389 2386 2820", "poses_and_their_eV_above_it_on_the_structures_mesh": [["C to 2 Mo; H to 1 Mo; O to 2 Mo", 0.0], ["C to 1 Mo; O to 2 Mo", 0.51]], "structure_Å": "C1 0.00 0.00 1.35; H2 -0.32 0.64 2.20; H3 -0.45 -1.02 1.67; O4 1.40 -0.09 1.28; Mo(s) -0.91 -1.51 -0.33; Mo(s) -0.89 1.33 -0.23; Mo(s) 2.00 1.33 -0.29; Mo(s) 2.00 -1.49 -0.23"}, "run_times": ["a search for a fragment's poses with the learned potential PET-MAD (112 atoms): 274 s on 16 vCPUs (Intel Xeon).", "relaxations with a learned potential, and not DFT (112 atoms): 12 s on one shared H100.", "rev-vdW-DF2 relaxation of a slab, 3 runs (108 to 112 atoms): 56 to 136 s each on 16 vCPUs (AMD EPYC).", "rev-vdW-DF2 single point on a slab, with a search for lower electronic states, 3 runs (108 to 112 atoms): 35 to 1,898 s each on 16 vCPUs (AMD EPYC, Intel Xeon).", "r²SCAN+rVV10 single point on a slab, with a search for lower electronic states, 2 runs (108 to 112 atoms): 185 to 332 s each on 16 vCPUs (AMD EPYC, Intel Xeon).", "optB88-vdW single point on a slab, with a search for lower electronic states, 2 runs (108 to 112 atoms): 70 to 247 s each on 16 vCPUs (AMD EPYC, Intel Xeon).", "RPBE single point on a slab, with a search for lower electronic states, 2 runs (108 to 112 atoms): 124 to 180 s each on 16 vCPUs (Intel Xeon).", "rev-vdW-DF2 force constants of an adsorbate by finite differences in the DFT code (112 atoms): 1,618 s on 16 vCPUs (Intel Xeon)."]}